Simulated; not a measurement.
{"formula": "Fe4PdPt5", "space_group": "P4/mmm", "property": "Bader charges", "method": {"name": "r²SCAN, with Bader's analysis of the density", "program": "our DFT code", "known_error": "In our tests on over 100 crystals, our DFT code's and VASP's mean charges of an element differed by 0.01 e in the median, and by about 0.3 e at most, in perchlorates, where our DFT code's match a calculation with all the electrons."}, "notes": ["Sites are numbered by element in the order of the structure's list, and are given only where an element's atoms differ by 0.05 e or more.", "A Bader charge is not an oxidation state: in a salt it's usually smaller, and in an alloy it also counts how the atoms share the space.", "Our own script averages the atoms' charges, and gives any maximum of the density on a bond between two like atoms of a non-metal or metalloid to those atoms.", "Electrons between the atoms, as in an electride, count as an atom's unless the density has a maximum there.", "The values leave out spin–orbit coupling.", "The remaining notes are on the crystal's structure and ground state.", "r²SCAN puts the magnetic metals Cr, Fe and Co too low in energy beside many of their compounds, so one that has been made can seem unstable, most of all where that element is among its competing phases.", "r²SCAN can give a metal moments that are too large, or that the real one lacks, and can choose the wrong order."], "caution": "The crystal's structure or ground state is in some doubt; see the notes after the results.", "structure": {"cell": {"a": 2.736, "c": 18.906}, "sites": [["Fe", "2g", 0, 0, 0.2045], ["Fe", "2g", 0, 0, 0.4017], ["Pd", "1a", 0, 0, 0], ["Pt", "1d", 0.5, 0.5, 0.5], ["Pt", "2h", 0.5, 0.5, 0.1092], ["Pt", "2h", 0.5, 0.5, 0.3035]], "relaxed_in": "r²SCAN", "starting_structure": "a calculated one from the Alexandria database"}, "values": {"mean_charges_e": {"Fe": 0.8, "Pd": 0.07, "Pt": -0.65}, "charges_of_unlike_sites_e": {"Pt1": -0.78, "Pt2": -0.47, "Pt3": -0.77}, "mean_basin_volumes_Å3": {"Fe": 10.0, "Pd": 14.4, "Pt": 17.5}}, "ground_state": {"method": "r²SCAN", "program": "our DFT code", "energy_above_hull_meV_per_atom": 3, "magnetic_order": "antiferromagnetic", "kind_of_order_is_decided_in_this_method": false}, "notes_on_the_results": {"notes": ["The remaining notes are on the crystal's structure and ground state.", "The magnetic order is undecided, since the lowest states are too close to rank with confidence."]}, "run_times": {"this_property": ["Our DFT code, r²SCAN single point with Bader charges (20 atoms, 338 k-points, spin-polarised): 62 s on 16 vCPUs (AMD EPYC)."]}}